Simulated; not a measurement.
{"formula": "BaCo2(PO4)2·H2O", "space_group": "C2", "property": "dielectric response", "method": {"name": "r²SCAN+U (U = 2.3 eV on Co) finite displacements for the vibrations and the Born charges, by forces and Berry phases, and HSE06 perturbation theory for the electronic permittivity, at 0 K, in its magnetic order", "program": "dft", "known_error": "In our tests of this method on magnetic insulators in which HSE06 gave a value, most of them with a U, the electronic permittivity was typically 5% from the measured one (12 crystals, whose mean errors reached 10%), and the static one typically 7% (15, many measured at room temperature, whose mean errors reached 21%), but no tested crystal was molecular or hydrogen-bonded."}, "notes": ["Perturbation theory here doesn't take r²SCAN with spin, so the electronic permittivity is HSE06's, on the same structure.", "Harmonic stretches of bonds to H lie several per cent above the real ones.", "The indices and the reflectance, at normal incidence, hold well below the gap and above the vibrations, and the polarisability is by Clausius and Mossotti's relation. A single permittivity is a mean over directions, and the single index and the reflectance follow from the mean electronic permittivity. The principal indices are listed lowest first, and the birefringence is their spread.", "Tensors have x along a and y in the plane of a and b, and a Born tensor is that of the atom at its site's listed position, with a row for each direction of the field. An element's sites are numbered in the structure's order.", "The listed frequencies are harmonic, at Γ and transverse, with each degenerate set given once, and a negative one is imaginary. Stability away from Γ wasn't calculated.", "The remaining notes are on the crystal's structure and ground state.", "In our tests on oxides, the gap in r²SCAN with a U missed measured ones by 0.5 eV on average, and was about as often too wide as too narrow.", "r²SCAN+U can choose the wrong magnetic order, or give one to a crystal that really has none."], "caution": "Some of these results are doubtful; see the notes after them.", "values": {"static_permittivity": null, "electronic_permittivity": 2.85, "ionic_permittivity": null, "refractive_index": 1.69, "principal_refractive_indices": [1.674, 1.692, 1.697], "birefringence": 0.023, "reflectance_below_the_gap": 0.065, "electronic_polarisability_Å3_per_formula_unit": 17.1, "static_permittivity_tensor": null, "electronic_permittivity_tensor": [[2.88, 0, -0.01], [0, 2.86, 0], [-0.01, 0, 2.8]], "born_charges_e": [{"site": "Ba", "mean": 2.78, "tensor": [[2.68, 0, 0.08], [0, 2.59, 0], [0.04, 0, 3.05]]}, {"site": "Co", "mean": 2.2, "tensor": [[2.34, -0.1, -0.11], [-0.03, 2.19, -0.02], [-0.02, -0.07, 2.09]]}, {"site": "H", "mean": 0.54, "tensor": [[0.6, -0.05, -0.18], [-0.04, 0.51, -0.05], [-0.16, -0.01, 0.51]]}, {"site": "P", "mean": 3.38, "tensor": [[3.48, 0.15, 0.19], [0.26, 3.66, 0.11], [0.07, 0.07, 3.01]]}, {"site": "O1", "mean": -1.04, "tensor": [[-1.29, 0, 0.01], [0, -0.83, 0], [0.06, 0, -1.01]]}, {"site": "O2", "mean": -1.79, "tensor": [[-2.5, -0.01, 0.01], [-0.03, -1.46, -0.22], [-0.07, -0.29, -1.42]]}, {"site": "O3", "mean": -1.76, "tensor": [[-1.42, 0.3, -0.2], [0.32, -2.55, 0.03], [-0.21, 0.06, -1.29]]}, {"site": "O4", "mean": -1.71, "tensor": [[-1.28, -0.31, -0.1], [-0.32, -1.62, -0.12], [-0.07, -0.16, -2.23]]}, {"site": "O5", "mean": -1.73, "tensor": [[-1.91, 0.28, 0.34], [0.39, -1.61, -0.04], [0.41, -0.11, -1.69]]}], "infrared_active_frequencies_cm-1": [-183, 88, 92, 101, 102, 124, 147, 149, 166, 183, 187, 196, 216, 221, 225, 253, 255, 280, 286, 301, 318, 348, 410, 420, 471, 496, 537, 537, 580, 591, 608, 622, 717, 754, 938, 942, 984, 1006, 1014, 1022, 1068, 1069, 1498, 3600, 3671], "permittivity_that_each_adds": null, "other_optical_frequencies_cm-1": [], "highest_polar_longitudinal_frequency_cm-1": 3681}, "structure": {"cell": {"a": 9.245, "b": 4.891, "c": 8.328, "beta": 91.85}, "sites": [["Ba", "2a", 0, 0, 0], ["Co", "4c", 0.1675, 0.4405, 0.6475], ["H", "4c", 0.0592, 0.0552, 0.4339], ["P", "4c", 0.1544, 0.5079, 0.2613], ["O", "2b", 0, 0.1713, 0.5], ["O", "4c", 0.0058, 0.5589, 0.7908], ["O", "4c", 0.1794, 0.1986, 0.2546], ["O", "4c", 0.1829, 0.6327, 0.4319], ["O", "4c", 0.2444, 0.1678, 0.8466]], "relaxed_in": "r²SCAN+U (U = 2.3 eV on Co)", "starting_structure": "a calculated one from the Materials Project"}, "ground_state": {"method": "r²SCAN+U", "program": "dft", "energy_above_hull_meV_per_atom": 6, "magnetic_order": "antiferromagnetic"}, "notes_on_the_results": {"notes": ["The static permittivity is too unsure to count as a result. A vibration at Γ is imaginary, at 183i cm⁻¹, so in r²SCAN+U the crystal would distort, unless zero-point motion or heat holds it. The ions' response holds only at a minimum. Moving the atoms along the vibration at 183i cm⁻¹ would lower the space group to P1. From the electrons and the real vibrations alone, the static permittivity would be 8.27 along b, and from 6.50 to 8.63 in the plane of a and c, with a mean of 7.80. That leaves out a polar vibration that came out imaginary or at zero, so a real crystal's value may be far higher for a field along that vibration's dipole.", "The lowest optical vibration's kinetic energy is 73% H and 15% O, and the highest one's 92% H.", "For comparison, the crystal was relaxed again and calculated wholly in PBEsol, with a U of 3.32 eV on Co. Its volume there is 1.4% smaller. Its gap on the k-mesh is then 3.15 eV. That gives a mean electronic permittivity of 3.24 and no firm static one, with the lowest vibration at 218i cm⁻¹. That relaxation, and any run in PBEsol with phonons or Berry phases, count in this record's times, but not in its values."]}, "run_times": {"this_property": ["r²SCAN+U finite-difference Γ-point phonons with their ground state (32 atoms, 24 k-points, spin-polarised): 28 min on 16 vCPUs (AMD EPYC 9R45).", "r²SCAN+U single point with Berry-phase polarisation, 27 runs (32 atoms, 75 k-points, spin-polarised): 1.7 to 15 min each on 4 vCPUs, summing to 2.1 h.", "r²SCAN+U single point with Berry-phase polarisation, 18 runs (32 atoms, 75 k-points, spin-polarised): 36 to 92 s each on 16 vCPUs, summing to 19 min.", "r²SCAN+U single point with Berry-phase polarisation, 4 runs (32 atoms, 75 k-points, spin-polarised): 5 s each on one H100 GPU, summing to 21 s.", "HSE06 single point (32 atoms, 9 k-points, spin-polarised): 4.5 min on 16 vCPUs (Intel Xeon).", "HSE06 DFPT permittivity and Born charges with their ground state (32 atoms, 9 k-points, further k-points of its own for the field's response, spin-polarised): 3.2 min on 32 vCPUs (AMD EPYC).", "PBEsol+U single point, 2 runs (32 atoms, 24 k-points, spin-polarised): 26 to 42 s each on 4 vCPUs (AMD EPYC).", "PBEsol+U single point (32 atoms, 108 k-points, spin-polarised): 31 s on 16 vCPUs (AMD EPYC).", "PBEsol+U search for the lowest filling of the orbitals (32 atoms, 9 k-points, spin-polarised, light settings): 69 s on 4 vCPUs (AMD EPYC).", "PBEsol+U relaxation (32 atoms, 24 k-points, spin-polarised, 7 steps): 28 s on 16 vCPUs (AMD EPYC).", "PBEsol+U single point with band energies, 2 runs (32 atoms, 108 k-points, spin-polarised): 33 s (bands at 12 k-points) and 58 s (bands at 64 k-points) on 16 vCPUs (AMD EPYC).", "PBEsol+U DFPT Γ-point phonons, permittivity and Born charges with their ground state (32 atoms, 24 k-points, 48-point k-mesh for the field's response in a reduced basis, spin-polarised): 4.4 min on one H100 GPU.", "Together these used 25 vCPU-hours and 4.8 min of an H100."]}}